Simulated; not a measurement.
{"formula": "Rb2CrU3O12", "space_group": "R-3m", "property": "band gap", "method": {"name": "HSE06, without phonons or spin–orbit coupling, but for the values that name the coupling", "program": "dft", "known_error": "In our tests on 44 magnetic insulators of 3d metals, HSE06 missed the measured gap, mostly an edge of absorption, by 0.7 eV on average, and was usually too wide."}, "notes": ["The least direct gap is taken within one spin.", "HSE06's band edges were sought on its k-mesh, at points where the ground state's bands lie at or near their edges, and where its own levels pointed to a narrower gap. So a place that symmetry doesn't fix is usually taken from those bands, and is only rough.", "That is with the moments along c, and is only an estimate, since a magnet's band edges may be other states in the two methods.", "Coordinates of k are in the reciprocal axes of the conventional cell.", "The remaining notes are on the crystal's structure and ground state.", "r²SCAN+U can choose the wrong magnetic order, or give one to a crystal that really has none."], "values": {"band_gap_eV": 2.08, "gap_type": "indirect", "valence_top_at": "near k = (0.15, 0.15, 0)", "conduction_bottom_at": "near k = (0.33, 0.33, 0)", "least_direct_gap_eV": 2.17, "least_direct_gap_at": "near k = (0.15, 0.15, 0)", "band_gap_with_spin_orbit_eV": 1.99, "sizes_of_the_largest_moments_within_atomic_spheres_μB": {"Cr": 1.68}}, "structure": {"cell": {"a": 7.835, "c": 17.542}, "sites": [["Rb", "6c", 0, 0, 0.3677], ["Cr", "3a", 0, 0, 0], ["U", "9d", 0.5, 0, 0.5], ["O", "18h", 0.116, 0.884, 0.9395], ["O", "18h", 0.1278, 0.8722, 0.1986]], "relaxed_in": "r²SCAN+U (U = 1 eV on Cr and 1 eV on uranium)", "starting_structure": "a calculated one from the Alexandria database"}, "ground_state": {"method": "r²SCAN+U", "program": "dft", "energy_above_hull_meV_per_atom": 91, "band_gap_eV": 0.65, "band_gap_with_spin_orbit_eV": 0.56, "magnetic_order": "ferromagnetic"}, "notes_on_the_results": {"notes": ["At their nearest, the two edges' k-points lie 0.30 Å⁻¹ apart.", "Both edges belong to the majority spin.", "The gap with spin–orbit coupling is HSE06's, less the 0.09 eV that the coupling takes from the gap in r²SCAN+U on this structure.", "The coupling changes the ground state's gap by at most a third, and on average narrows its direct gaps by under a third of the least one, so the bands are taken not to be inverted by it."]}, "run_times": {"this_property": ["HSE06 single point with band energies (18 atoms, 3×3×3 k-mesh, bands at 5 k-points, spin-polarised): 2.8 min on 16 vCPUs (Intel Xeon)."]}}